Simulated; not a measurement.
{"formula": "Tb2OS2", "space_group": "P2_1/c", "property": "lattice thermal conductivity", "of": {"temperature_K": 600}, "method": {"name": "the phonons' Boltzmann equation with three-phonon, four-phonon and isotope scattering, and wave-like tunnelling between branches, on forces from r²SCAN", "program": "Our DFT code, phono3py 4.13 and FourPhonon 1.3, with our own scripts for the force constants", "known_error": "In our test of r²SCAN near 300 K on 44 crystals that are bonded in three dimensions, it lay typically 13% above single crystals' measured values and 50% above polycrystals', and one in ten was off by a factor of 2."}, "notes": ["The crystal is taken as perfectly ordered, and any mixing of its elements on one kind of site, as in a solid solution, would usually lower the conductivity, and greatly if their masses differ widely.", "The conductivity is a mean over directions, for the perfect lattice as it is at 0 K, whether or not that survives to this temperature.", "The force constants were fitted to the forces in 70 randomly displaced supercells, with Born charges found by perturbation theory in our DFT code with r²SCAN.", "The strongest bonds set the cubic forces' share, which says little of a loosely held atom.", "The carriers' medians are weighted by the heat that each mode carries, and that of the free path needn't be the product of the other two. These medians follow whichever modes still carry the heat, so more scattering can raise them.", "Branches are counted from the lowest at each wavevector.", "The phonons' mesh has 343 wavevectors, and a listed mode's share of the heat is that of all its equivalent wavevectors together. The modes nearest Γ also stand for the longer waves that the mesh misses, so their shares, and those of the lowest frequencies, depend on the mesh.", "Tunnelling between branches is in the conductivity, and is left out of the shares of the heat and of the medians.", "The 4f levels of Tb, which scatter phonons and hold heat in a real crystal, are left out.", "An element's sites are numbered in the order in which the structure lists them.", "Wavevectors q are in the reciprocal axes of the conventional cell.", "Our tests of these vibrations against measurement had no crystal with a partly filled 4f shell in the core.", "The remaining notes are on the crystal's structure and ground state.", "Tb is calculated as trivalent, with its 4f electrons held in the core, so their moment and levels are left out. Its PAW file is pslibrary's, regenerated with an added f projector that was set by agreement with VASP.", "Tb's filled 4f level can really lie above the anions' bands, and narrow the gap greatly.", "The gap in r²SCAN is usually too narrow, unless a real 4f level lies inside it."], "caution": "The crystal's structure or ground state is in some doubt; see the notes after the results.", "values": {"conductivity_W_per_m_K": 1.9, "conductivity_by_axis_W_per_m_K": {"a": 1.8, "b": 2.2, "c": 1.9}, "principal_conductivities_W_per_m_K": [1.6, 2.0, 2.2], "isotopically_pure_conductivity_W_per_m_K": 1.9, "conductivity_in_100_nm_grains_W_per_m_K": 1.5, "conductivity_by_axis_within_one_100_nm_grain_W_per_m_K": {"a": 1.4, "b": 1.8, "c": 1.6}, "frequency_below_which_heat_is_carried_in_100_nm_grains_cm-1": {"50%": 53, "90%": 158}, "percent_of_heat_by_the_lowest_three_branches_in_100_nm_grains": 63, "lattice_thermal_diffusivity_mm2_per_s": 0.94, "isochoric_heat_capacity_MJ_per_m3_K": 2.06, "heat_carriers": {"median_free_path_nm": 20, "median_speed_km_per_s": 2.3, "median_lifetime_ps": 7.6, "percent_of_heat_capacity_that_carries_half_the_heat": 0.72}, "frequency_below_which_heat_is_carried_cm-1": {"50%": 44, "90%": 137}, "percent_of_heat_by_frequency_cm-1": {"0 to 25": 17, "25 to 50": 39, "50 to 75": 19, "75 to 100": 7, "100 to 125": 6, "125 to 150": 4, "150 to 175": 2, "175 to 200": 1, "200 to 225": 1, "over 225": 5}, "percent_of_heat_by_branch": {"1": 24, "2": 24, "3": 23, "4": 2, "5": 2, "6": 1, "7 to 60": 23}, "modes_that_carry_the_most_heat": [{"branch": 3, "at": "q = (0, 1/7, 0)", "equivalent_wavevectors": 2, "frequency_cm-1": 33, "speed_km_per_s": 4.7, "lifetime_ps": 25, "percent_of_heat": 4.2}, {"branch": 3, "at": "q = (1/7, 0, 0)", "equivalent_wavevectors": 2, "frequency_cm-1": 27, "speed_km_per_s": 4.5, "lifetime_ps": 22, "percent_of_heat": 2.6}, {"branch": 3, "at": "q = (1/7, 1/7, 0)", "equivalent_wavevectors": 4, "frequency_cm-1": 44, "speed_km_per_s": 4.4, "lifetime_ps": 11, "percent_of_heat": 2.6}, {"branch": 3, "at": "q = (0, 1/7, 1/7)", "equivalent_wavevectors": 4, "frequency_cm-1": 48, "speed_km_per_s": 4.6, "lifetime_ps": 8.4, "percent_of_heat": 2.2}, {"branch": 3, "at": "q = (0, 0, 1/7)", "equivalent_wavevectors": 2, "frequency_cm-1": 33, "speed_km_per_s": 4.6, "lifetime_ps": 13, "percent_of_heat": 2.1}, {"branch": 1, "at": "q = (1/7, 0, 0)", "equivalent_wavevectors": 2, "frequency_cm-1": 14, "speed_km_per_s": 2.5, "lifetime_ps": 56, "percent_of_heat": 2.0}, {"branch": 2, "at": "q = (1/7, 1/7, 0)", "equivalent_wavevectors": 4, "frequency_cm-1": 24, "speed_km_per_s": 2.6, "lifetime_ps": 22, "percent_of_heat": 1.8}, {"branch": 1, "at": "q = (1/7, 1/7, 0)", "equivalent_wavevectors": 4, "frequency_cm-1": 22, "speed_km_per_s": 2.5, "lifetime_ps": 24, "percent_of_heat": 1.7}], "heat_capacity_weighted_anharmonic_linewidth_percent_of_frequency": 3.4, "cubic_forces_at_classical_thermal_displacements_percent_of_harmonic": 22, "four_phonon_percent_of_heat_carrying_phonons_scattering": 8, "tunnelling_percent_of_conductivity": 16}, "structure": {"cell": {"a": 8.296, "b": 6.925, "c": 6.883, "beta": 99.35}, "sites": [["Tb", "4e", 0.0768, 0.1426, 0.3206], ["Tb", "4e", 0.3616, 0.554, 0.2495], ["O", "4e", 0.1167, 0.0871, 0.6496], ["S", "4e", 0.1796, 0.6355, 0.5737], ["S", "4e", 0.4233, 0.2231, 0.4699]], "relaxed_in": "r²SCAN", "starting_structure": "a calculated one from the Materials Project"}, "ground_state": {"method": "r²SCAN", "program": "our DFT code", "energy_above_hull_meV_per_atom": 6, "magnetic_order_without_4f_moments": "none"}, "notes_on_the_results": {"notes": ["The direction of the lowest principal value lies 27° from the normal to b and c.", "The conductivity would be 8% higher without four-phonon scattering, and unchanged in the relaxation-time approximation.", "Our own correction for the longest sound waves, which phono3py's mesh samples poorly, gives 13% of the conductivity.", "The grains' walls are taken to scatter every phonon. The conductivity in grains includes 0.31 W/(m K) of tunnelling, which was calculated again with the walls' scattering added to the modes' widths. The values by axis within one grain include tunnelling.", "Tunnelling isn't calculated again for the mean values without four-phonon scattering and with one isotope of each element, but is held at 0.31 W/(m K).", "By the fitted force constants, the lowest optical mode at Γ is 66 cm⁻¹, with 86% of its kinetic energy on Tb (81% on Tb1) and 13% on S (13% on S1); and the lowest mode of the waves that double the cell, at q = (1/2, 0, 0), is 48 cm⁻¹, moving the atoms mostly along c, with 84% of its kinetic energy on Tb (69% on Tb2 and 14% on Tb1) and 16% on S (13% on S2). A mode can be low because its atoms are heavy, so these shares needn't show which atom is held most loosely.", "A separate calculation of its harmonic spectrum, by frozen waves, found no imaginary mode at its own wavevectors.", "The remaining notes are on the crystal's structure and ground state.", "Learned potentials relaxed some other structures of this formula and put them higher, and DFT didn't calculate them, so one may still be lower."]}, "run_times": {"this_property": ["Drawing of randomly displaced supercells: 3 s on 4 vCPUs (Intel Xeon).", "Our DFT code, r²SCAN single point, 74 runs: from 7 s (60 atoms, 4 k-points) to 39 s (100 atoms, 4 k-points) on 16 vCPUs, summing to 19 min.", "Our DFT code, r²SCAN DFPT permittivity and Born charges with their ground state (20 atoms, 40 k-points, 192-point k-mesh for the field's response in a reduced basis): 4.8 min on 16 vCPUs (AMD EPYC).", "phono3py and FourPhonon, phonon Boltzmann transport with three-phonon scattering and randomly sampled four-phonon processes, after a fit of force constants to given forces (20 atoms, 343 three-phonon q-points): 4.3 min on 16 vCPUs (AMD EPYC).", "Together these used 7.5 vCPU-hours."]}}